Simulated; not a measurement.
{"formula": "LaCuZn", "space_group": "Pmma", "property": "electric field gradients and quadrupole couplings", "method": {"name": "r²SCAN", "program": "dft", "known_error": "In our tests on 74 crystals, 83 quadrupole couplings of various elements lay typically 10% from the measured ones, and within 25% four times in five, though small ones can be far off."}, "notes": ["The gradients are for atoms at rest. Vzz is the tensor's principal value of largest size. A coupling is the size of eQVzz/h, for the isotope's tabulated quadrupole moment Q (Stone, IAEA, INDC(NDS)-0833, 2021)."], "caution": "Some of these results are doubtful; see the notes after them.", "structure": {"cell": {"a": 4.469, "b": 3.75, "c": 7.735}, "sites": [["La", "2e", 0.25, 0, 0.2336], ["Cu", "2f", 0.25, 0.5, 0.914], ["Zn", "2f", 0.25, 0.5, 0.5825]], "relaxed_in": "r²SCAN", "starting_structure": "a calculated one from the Alexandria database"}, "values": {"sites": {"La": {"Vzz_1e21_V_per_m2": 2.37, "asymmetry": 0.51, "isotope": "139La", "quadrupole_coupling_size_MHz": 11.8, "highest_NQR_line_MHz": 2.46}, "Cu": {"Vzz_1e21_V_per_m2": 7.77, "asymmetry": 0.12, "Vzz_axis": "along b", "isotope": "63Cu", "quadrupole_coupling_size_MHz": 41.3, "highest_NQR_line_MHz": 20.7}, "Zn": {"Vzz_1e21_V_per_m2": 8.62, "asymmetry": 0.06, "isotope": "67Zn", "quadrupole_coupling_size_MHz": 25.4, "highest_NQR_line_MHz": 7.62}}}, "ground_state": {"method": "r²SCAN", "program": "dft", "energy_above_hull_meV_per_atom": 15, "magnetic_order": "none"}, "notes_on_the_results": {"notes": ["By Löwdin's projections, Cu's d orbitals hold 9.72 electrons, and dxy + dx²−y² − (dxz + dyz)/2 − dz² is 0.00, with z along the axis of Vzz. These counts move charge from anions to cations, so they compare only between sites with like neighbours, and to about 0.03 electron. A positive imbalance makes Vzz more positive, but uneven p orbitals, which aren't counted, often outweigh it.", "At La and Zn, a coarser mesh of k-points may change the gradient by up to a quarter, or by 0.04 × 10²¹ V/m² where it is small.", "The remaining notes are on the crystal's structure and ground state.", "Another structure of this formula, one from Alexandria in space group Pnma, lies 8 meV per atom below the crystal."]}, "run_times": {"this_property": ["r²SCAN single point with electric field gradients (6 atoms, 3,120 k-points): 24 s on 16 vCPUs (AMD EPYC).", "r²SCAN single point with electric field gradients (6 atoms, 1,430 k-points): 49 s on 4 vCPUs (AMD EPYC).", "r²SCAN single point (6 atoms, 700 k-points): 24 s on 4 vCPUs (AMD EPYC).", "Together these used 11 vCPU-minutes."]}}